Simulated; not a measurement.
{"formula": "PdH", "space_group": "Fm-3m", "property": "relaxed structure and ground state", "method": {"name": "vdW-DF3-opt2", "program": "VASP 6.6.1", "in_general": "The crystal is relaxed with density functional theory in VASP, a plane-wave PAW code, using vdW-DF3-opt2, a nonlocal van der Waals functional, with spin. DFT starts from a learned potential's guess (PET-MAD or PET-OMat) where that lies near the starting structure, and from the starting structure too where the guess goes far. A few collinear magnetic orders are tried wherever a moment survives, and the relaxation keeps the starting symmetry unless such an order lowers it. All this is at 0 K, for perfectly ordered crystals, without zero-point energy, spin–orbit coupling or a Hubbard U. VASP gives the energies, forces and stresses, and our own optimiser moves the atoms and the cell, with the stress corrected for the finite cutoff."}, "structure": {"cell": {"a": 4.105}, "sites": [["Pd", "4a", 0, 0, 0], ["H", "4b", 0.5, 0.5, 0.5]], "relaxed_in": "vdW-DF3-opt2", "starting_structure": "a measured one from the Crystallography Open Database", "before_relaxation": {"space_group": "Fm-3m", "cell": {"a": 4.085}, "sites": [["Pd", "4a", 0, 0, 0], ["H", "4b", 0.5, 0.5, 0.5]]}}, "values": {"volume_Å3_per_atom": 8.65, "density_g_per_cm3": 10.32, "formation_energy_eV_per_atom": -0.067, "band_gap_eV": 0.0, "magnetic_order": "none"}, "measured": ["Measured at an unlisted temperature: a = 4.085 Å (Schirber and Morosin, Physical Review B 12, 117, 1975; COD 1539199). The relaxed volume is 1.5% larger."], "notes_on_the_results": {"notes": ["Relaxed PdH: space group Fm-3m, 2 atoms in the primitive cell, 8.65 Å³ per atom, 10.32 g/cm³", "Neighbours: Pd has 6 H at 2.05 Å and 12 Pd at 2.90 Å [PdH₆ octahedron]. H has 6 Pd at 2.05 Å.", "Formation energy: −0.067 eV per atom, from fcc Pd (space group Fm-3m, ferromagnetic in vdW-DF3-opt2, unlike the real metal) and H₂ molecules.", "Magnetism: no moments. No lower state came from starting with parallel spins.", "Band gap (vdW-DF3-opt2): none, so it is a metal. The density of states at the Fermi level, averaged over about 0.1 eV, is 0.24 per eV per atom."]}, "run_times": {"this_calculation": ["VASP, vdW-DF3-opt2 single point, 3 runs (2 atoms, light settings): from 10 s (13×13×13 k-mesh) to 17 s (13×13×13 k-mesh, spin-polarised) on 16 vCPUs, summing to 44 s.", "The learned potential PET-OMat, finite-difference Hessian to precondition DFT's relaxation, 2 runs (2 atoms): 9 s each on 4 vCPUs (Intel Xeon).", "VASP, vdW-DF3-opt2 relaxation, 2 runs (2 atoms, 3 steps): 32 s (14×14×14 k-mesh) and 41 s (18×18×18 k-mesh) on 16 vCPUs (Intel Xeon).", "VASP, vdW-DF3-opt2 single point with band energies (2 atoms, 14×14×14 k-mesh, bands at 199 k-points): 19 s on 16 vCPUs (Intel Xeon).", "Together these used 37 vCPU-minutes."]}}